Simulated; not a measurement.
{"formula": "Fe2Zn", "space_group": "Cmcm", "property": "magnetic ground state among collinear orders", "method": {"name": "r²SCAN", "program": "dft", "known_error": "On metals of V to Ni other than oxides and halides in our tests, it told rightly whether a magnet has a net moment or is an antiferromagnet in 82 of 96, made strong magnets' net moments 14% too large on average, and gave moments to 13 of 22 that have no magnetic order. Its competing phases and elements may have used any of our builds. Put on one zero, their energies agreed within 0.13 meV per atom in nine of ten, but about one magnetic run in fifty ended in another state."}, "notes": ["The moments are spins alone, and a site's is that within a sphere whose radius is about 0.4 of its atom's shortest bond.", "A label such as Fe1 counts that element's sites, in the structure's order.", "Moments that are too large can reverse the polarisation's sign, as they do in iron.", "r²SCAN puts the magnetic metals Cr, Fe and Co too low in energy beside many of their compounds, so one that has been made can seem unstable, most of all where that element is among its competing phases.", "In our tests r²SCAN made most magnetic metals' net moments too large, a few by over half. A weak moment can be several times too large, and even a large one may not be real."], "caution": "Some of these results are doubtful; see the notes after them.", "structure": {"cell": {"a": 4.016, "b": 9.111, "c": 3.981}, "sites": [["Fe", "4c", 0, 0.0914, 0.25], ["Fe", "4c", 0, 0.7516, 0.25], ["Zn", "4c", 0, 0.4163, 0.25]], "relaxed_in": "r²SCAN", "starting_structure": "a calculated one from the Alexandria database"}, "values": {"magnetic_order": "ferromagnetic", "kind_of_order_is_decided_in_this_method": true, "net_moment_μB_per_formula_unit": 4.9, "magnetisation_T": 1.57, "site_moments_μB": {"Fe1": 2.55, "Fe2": 2.69, "Zn": -0.08}, "spin_polarisation_at_fermi_level_percent": -17, "list_of_orders": [{"order": "parallel spins", "energy_meV_per_magnetic_atom": 0}, {"order": "spins opposed in none of the Fe1–Fe2 pairs at 2.45 Å, none at 2.48 Å, all of the Fe1–Fe1 pairs at 2.59 Å and all of the Fe1–Fe2 pairs at 3.10 Å", "energy_meV_per_magnetic_atom": 30}, {"order": "spins opposed in none of the Fe1–Fe2 pairs at 2.45 Å, half at 2.48 Å, none of the Fe1–Fe1 pairs at 2.59 Å and none of the Fe1–Fe2 pairs at 3.10 Å", "energy_meV_per_magnetic_atom": 109}, {"order": "spins opposed in all of the Fe1–Fe2 pairs at 2.45 Å, none at 2.48 Å, none of the Fe1–Fe1 pairs at 2.59 Å and all of the Fe1–Fe2 pairs at 3.10 Å", "energy_meV_per_magnetic_atom": 251}]}, "ground_state": {"method": "r²SCAN", "program": "dft", "energy_above_hull_meV_per_atom": 42}, "notes_on_the_results": {"notes": ["By their coarse meshes of k-points, the list's energies can be several meV off.", "The polarisation is averaged over about 0.1 eV, and is negative since it favours the minority spin.", "This is the lowest state found from 19 collinear starts. The list's distances and energies, per Fe, are from rougher runs with fewer k-points, on the structure relaxed from parallel spins. With the two compared states relaxed and with the full k-points, the best other state lies 26 meV per Fe higher. The list leaves out further states, from +139 up."]}}